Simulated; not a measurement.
{"formula": "EuBiW2O9", "space_group": "Pnma", "property": "Mössbauer parameters", "of": {"nucleus": "151Eu"}, "method": {"name": "r²SCAN", "program": "dft", "known_error": "In our tests its isomer shifts missed 26 measured ones by 1.3 mm/s on average, of a range of 14."}, "notes": ["The parameters are for atoms at rest. Velocities are for the γ ray of 21.54 keV. The coupling is eQVzz, for the ground level's tabulated quadrupole moment Q of +903 mb (Stone, IAEA, INDC(NDS)-0833, 2021).", "The isomer shift is against EuF₃, from the density at the nucleus by a straight line that is fitted to the measured shifts of 26 sites. It spreads the shifts of Eu(II) about half as widely again as they are measured. For Eu(III) it has held only in oxides and a fluoride. Beside Cl and Br, r²SCAN left that ion partly divalent, and its shift 4 mm/s too low. We haven't compared this nucleus's calculated couplings with measured ones.", "Spin–orbit coupling is left out, which can move the gradients at and beside Eu, Bi and W. In our tests it moved some heavy elements' by next to nothing, and Bi's in Bi₂Se₃ by over half.", "The gradients are those of the magnetic state, whose order, uneven filling of the orbitals or slight distortion can give a site a gradient or an asymmetry that the structure's symmetry forbids.", "The line was fitted to shifts from −13.6 to +0.8 mm/s, so one outside that range may be further off.", "The remaining notes are on the crystal's structure and ground state.", "r²SCAN puts Eu's filled 4f levels too high, which narrows the gap of a compound of divalent Eu or closes it, and its volume can be 5% too small. It also binds trivalent Eu too weakly, by about 0.6 eV for each Eu atom beyond its usual error, in our test against measurement.", "Beside the open 4f shell of trivalent Ce, Eu or Yb, the gap in r²SCAN usually opens at the 4f levels, and was 4 to 8 times too narrow in our tests on five oxides.", "r²SCAN can choose the wrong magnetic order, or give one to a crystal that really has none."], "caution": "The crystal's structure or ground state is in some doubt; see the notes after the results.", "values": {"sites": {"Eu": {"isomer_shift_mm_per_s": 1.6, "quadrupole_coupling_mm_per_s": null}}}, "structure": {"cell": {"a": 32.385, "b": 5.664, "c": 3.994}, "sites": [["Eu", "4c", 0.1671, 0.25, 0.2326], ["Bi", "4c", 0.0274, 0.25, 0.8008], ["W", "4c", 0.2942, 0.25, 0.2965], ["W", "4c", 0.4217, 0.25, 0.7946], ["O", "4c", 0.2404, 0.25, 0.2243], ["O", "4c", 0.298, 0.25, 0.7424], ["O", "4c", 0.4275, 0.25, 0.2406], ["O", "8d", 0.0284, 0.5225, 0.234], ["O", "8d", 0.1117, 0.5036, 0.2334], ["O", "8d", 0.1784, 0.0243, 0.729]], "relaxed_in": "r²SCAN", "starting_structure": "a measured one from the Crystallography Open Database"}, "ground_state": {"method": "r²SCAN", "program": "dft", "energy_above_hull_meV_per_atom": 0, "magnetic_order": "ferromagnetic", "kind_of_order_is_decided_in_this_method": false}, "notes_on_the_results": {"notes": ["At Eu the calculation gives a quadrupole coupling eQVzz of −14.19 mm/s, from Vzz = −11.3 towards a neighbouring O and η = 0.72, with Vzz in 10²¹ V/m².", "No quadrupole coupling is given as a value, since the f shell isn't half full, and this calculation can't be relied on for which of its orbitals are filled.", "No hyperfine field is given, since in our tests at Eu and Gd its contact part was 3 to 8 times the whole measured field.", "The remaining notes are on the crystal's structure and ground state.", "Its Eu has a moment of about 6 μB, which marks it as trivalent, or nearly so. The real trivalent ion has no moment in its ground state, since its orbital moment, which is left out here, cancels its spin. r²SCAN also puts its one empty majority-spin 4f level at or just above the Fermi level, which closes any real gap or makes it far too narrow.", "The magnetic order is undecided, since the lowest states are too close to rank with confidence.", "The ground state's band edges weren't searched for again with spin–orbit coupling, so its gap with that may be too wide."]}, "run_times": {"this_property": ["r²SCAN single point with electric field gradients (52 atoms, 60 k-points, spin-polarised): 3.0 min on 16 vCPUs (AMD EPYC)."]}}